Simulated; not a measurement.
{"formula": "Mn4P6N12S", "space_group": "I-43m", "property": "lattice thermal conductivity", "of": {"temperature_K": 600}, "method": {"name": "the phonons' Boltzmann equation with three-phonon, four-phonon and isotope scattering but none by spins, and wave-like tunnelling between branches, on forces from r²SCAN", "program": "The DFT code, phono3py 4.13 and FourPhonon 1.3, with our own scripts for the force constants and the isotopes' scattering", "known_error": "In our test of r²SCAN near 300 K on 44 crystals that are bonded in three dimensions, it lay typically 13% above single crystals' measured values and 50% above polycrystals', and one in ten was off by a factor of 2. None of those was a metal or a magnet, or held hydrogen. Our tests used an earlier version of our scripts."}, "notes": ["The conductivity is a mean over directions, for the perfect lattice as it is at 0 K, whether or not that survives to this temperature.", "The force constants were fitted to the forces in 48 randomly displaced supercells, with Born charges found by perturbation theory with PBEsol+U, on the crystal as relaxed in that, with a U of 3.9 eV on Mn.", "The strongest bonds set the cubic forces' share, which says little of a loosely held atom.", "The carriers' medians are weighted by the heat that each mode carries, and that of the free path needn't be the product of the other two. These medians follow whichever modes still carry the heat, so more scattering can raise them.", "Branches are counted from the lowest at each wavevector.", "The phonons' mesh has 343 wavevectors, and a listed mode's share of the heat is that of all its equivalent wavevectors together. The modes nearest Γ also stand for the longer waves that the mesh misses, so their shares, and those of the lowest frequencies, depend on the mesh.", "Tunnelling between branches is in the conductivity, and is left out of the shares of the heat and of the medians.", "The crystal is taken as perfectly ordered, and any mixing of its elements on one kind of site, as in a solid solution, would usually lower the conductivity, and greatly if their masses differ widely.", "The heat capacity and the diffusivity too are the vibrations' alone.", "Wavevectors q are in the reciprocal axes of the conventional cell.", "The remaining notes are on the crystal's structure and ground state.", "r²SCAN can choose the wrong magnetic order, or give one to a crystal that really has none."], "caution": "The crystal's structure or ground state is in some doubt; see the notes after the results.", "structure": {"cell": {"a": 8.31}, "sites": [["Mn", "8c", 0.1669, 0.1669, 0.1669], ["P", "12d", 0.25, 0.5, 0], ["N", "24g", 0.1424, 0.1424, 0.4182], ["S", "2a", 0, 0, 0]], "relaxed_in": "r²SCAN", "starting_structure": "a guess, made by putting other elements into another crystal's structure, and relaxing or resizing it with learned potentials"}, "values": {"conductivity_W_per_m_K": 12, "isotopically_pure_conductivity_W_per_m_K": 12, "conductivity_in_100_nm_grains_W_per_m_K": 5.4, "frequency_below_which_heat_is_carried_in_100_nm_grains_cm-1": {"50%": 88, "90%": 455}, "percent_of_heat_by_the_lowest_three_branches_in_100_nm_grains": 66, "lattice_thermal_diffusivity_mm2_per_s": 4.1, "isochoric_heat_capacity_MJ_per_m3_K": 2.81, "heat_carriers": {"median_free_path_nm": null, "median_speed_km_per_s": 3.8, "median_lifetime_ps": null, "percent_of_heat_capacity_that_carries_half_the_heat": null}, "frequency_below_which_heat_is_carried_cm-1": {"50%": 62, "90%": 213}, "percent_of_heat_by_frequency_cm-1": {"0 to 50": 31, "50 to 100": 49, "100 to 150": 8, "150 to 200": 2, "200 to 250": 2, "250 to 300": 1, "300 to 350": 1, "350 to 400": 1, "400 to 450": 1, "over 450": 5}, "percent_of_heat_by_branch": {"1": 36, "2": 30, "3": 18, "4": 0, "5": 1, "6": 1, "7 to 69": 13}, "modes_that_carry_the_most_heat": [{"branch": 1, "at": "q = (1/7, 1/7, 0)", "equivalent_wavevectors": 12, "frequency_cm-1": 31, "speed_km_per_s": 3.8, "lifetime_ps": null, "percent_of_heat": null}, {"branch": 2, "at": "q = (1/7, 1/7, 0)", "equivalent_wavevectors": 12, "frequency_cm-1": 40, "speed_km_per_s": 4.7, "lifetime_ps": null, "percent_of_heat": null}, {"branch": 3, "at": "q = (1/7, 1/7, 0)", "equivalent_wavevectors": 12, "frequency_cm-1": 68, "speed_km_per_s": 8.2, "lifetime_ps": null, "percent_of_heat": null}, {"branch": 2, "at": "q = (2/7, 1/7, 1/7)", "equivalent_wavevectors": 24, "frequency_cm-1": 62, "speed_km_per_s": 4.2, "lifetime_ps": null, "percent_of_heat": null}, {"branch": 1, "at": "q = (2/7, 1/7, 1/7)", "equivalent_wavevectors": 24, "frequency_cm-1": 57, "speed_km_per_s": 3.8, "lifetime_ps": null, "percent_of_heat": null}, {"branch": 3, "at": "q = (2/7, 0, 0)", "equivalent_wavevectors": 6, "frequency_cm-1": 89, "speed_km_per_s": 7.3, "lifetime_ps": null, "percent_of_heat": null}, {"branch": 1, "at": "q = (3/7, 2/7, 1/7)", "equivalent_wavevectors": 48, "frequency_cm-1": 80, "speed_km_per_s": 3.0, "lifetime_ps": null, "percent_of_heat": null}, {"branch": 1, "at": "q = (2/7, 0, 0)", "equivalent_wavevectors": 6, "frequency_cm-1": 55, "speed_km_per_s": 4.5, "lifetime_ps": null, "percent_of_heat": null}], "heat_capacity_weighted_anharmonic_linewidth_percent_of_frequency": 1.6, "cubic_forces_at_classical_thermal_displacements_percent_of_harmonic": 17, "four_phonon_percent_of_heat_carrying_phonons_scattering": 8, "tunnelling_percent_of_conductivity": 5}, "ground_state": {"method": "r²SCAN", "program": "dft", "energy_above_hull_meV_per_atom": 0, "magnetic_order": "antiferromagnetic"}, "notes_on_the_results": {"notes": ["The isotopes' scattering is by Tamura's formula, with each atom's density of modes from our own sum over 14,492 wavevectors, in place of phono3py's widths.", "The forces are those of the antiferromagnetic state that was calculated, at 0 K. Its spins then have less symmetry than the crystal, so the fit averages the force constants over their domains, and misses the harmonic forces by 1.2%. Heat that the spins carry is left out, and so is their scattering of phonons. That scattering would lower the lattice's part, above all where the spins are disordered. In our test at 300 K, MnF₂, MnO and MnTe, and NiO and Fe₂O₃ with a U, came out at 0.7 to 1.4 times their measured conductivities, but Cr₂O₃ at 3.4 times.", "The conductivity may not be converged, since the mesh of phonons has only 343 wavevectors.", "In a piezoelectric crystal single modes' lifetimes are sensitive to the dynamical quadrupoles, which are left out. So the listed modes have no lifetimes or shares of the heat, and only the speed is given for the carriers.", "The conductivity would be 8% higher without four-phonon scattering, and unchanged in the relaxation-time approximation.", "Our own correction for the longest sound waves, which phono3py's mesh samples poorly, gives 21% of the conductivity.", "The grains' walls are taken to scatter every phonon. The conductivity in grains includes 0.54 W/(m K) of tunnelling, which was calculated again with the walls' scattering added to the modes' widths.", "Tunnelling isn't calculated again for the mean values without four-phonon scattering and with one isotope of each element, but is held at 0.54 W/(m K).", "By the fitted force constants, the lowest optical mode at Γ is 137 cm⁻¹, with 74% of its kinetic energy on Mn, 15% on N and 11% on P; and the lowest mode of the waves that double the cell, at N, is 90 cm⁻¹, moving the atoms mostly across the wavevector, with 52% of its kinetic energy on Mn, 26% on P and 22% on N. A mode can be low because its atoms are heavy, so these shares needn't show which atom is held most loosely.", "A separate calculation of its harmonic spectrum, by frozen waves, found no imaginary mode at its own wavevectors.", "The remaining notes are on the crystal's structure and ground state.", "Without a U, the gap in r²SCAN of a compound with moments on an open d shell can be several times too narrow."]}, "run_times": {"this_property": ["Drawing of randomly displaced supercells: 2 s on 4 vCPUs (AMD EPYC).", "r²SCAN single point, 46 runs (spin-polarised): from 9 s (92 atoms, 2 k-points) to 62 s (115 atoms, 9 k-points) on 16 vCPUs (AMD EPYC), summing to 15 min.", "r²SCAN single point, 6 runs (spin-polarised): from 26 s (92 atoms, 1 k-point) to 31 s (69 atoms, 2 k-points) on 4 vCPUs (AMD EPYC), summing to 2.9 min.", "PBEsol+U single point (23 atoms, 32 k-points, spin-polarised): 20 s on 4 vCPUs (AMD EPYC).", "PBEsol+U single point (23 atoms, 5×5×5 k-mesh, spin-polarised): 14 s on 16 vCPUs (AMD EPYC).", "PBEsol+U relaxation (23 atoms, 32 k-points, spin-polarised, 5 steps): 15 s on 16 vCPUs (AMD EPYC).", "PBEsol+U single point with band energies, 2 runs (23 atoms, 5×5×5 k-mesh, spin-polarised): 20 s (bands at 26 k-points) and 33 s (bands at 54 k-points) on 16 vCPUs (AMD EPYC).", "PBEsol+U DFPT permittivity and Born charges with their ground state (23 atoms, 32 k-points, further k-points of its own for the field's response, spin-polarised): 26 s on 16 vCPUs (AMD EPYC).", "phono3py and FourPhonon, phonon Boltzmann transport with three-phonon scattering and randomly sampled four-phonon processes, after a fit of force constants to given forces (23 atoms, 343 three-phonon q-points): 3.5 min on 16 vCPUs (AMD EPYC).", "Together these used 5.7 vCPU-hours."]}}